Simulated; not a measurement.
{"formula": "Hg(NO3)(OH)", "space_group": "P2_1/c", "property": "point defect", "of": {"defect": "Ag on Hg's site"}, "method": {"name": "r²SCAN+rVV10 supercell at one k-point, searched from several starting structures in PBEsol, relaxed in VASP, given its energies by single points in our DFT code, corrected for its size, and set against HSE06's band edges", "program": "VASP 6.6.1 for the supercells' structures, with our DFT code for their energies, our DFT code for the band edges and the permittivity, and pydefect 0.10.1 for the correction", "known_error": "Twenty-four acceptors' levels were 0.26 eV from measured ones on average, and mostly too deep; formation energies were 0.5 eV off for Schottky and Frenkel pairs, nearly all in halides, and a like calculation of neutral oxygen vacancies was 0.8 eV off. All those tests but the oxygen vacancies' had VASP's energies for the supercells, and not our DFT code's. The cells weren't relaxed again in our DFT code, which would usually change the energies only slightly. A capture's relaxation and emission peak are more sensitive to that."}, "notes": ["Charges from +1 to −3 were calculated, in a supercell of 84 atoms whose images lie 9.7 Å apart. There, at one mean-value k-point, away from Γ, VASP relaxed 16 defect structures with PBEsol, and then, with r²SCAN+rVV10, the best at each charge that the defect held. A relaxation stops, often at its first step in the second functional, once it is predicted to gain under 4 meV more in the first or 8 meV in the second, and that gain is counted. One that runs out of steps may have up to 50 meV left. The size correction (after Kumagai and Oba) uses a static permittivity of 6.5 to 9.4 by axis.", "Where Ag has a partly filled d or f shell, its levels are less sure, since r²SCAN misplaces such a shell.", "The remaining notes are on the crystal's structure and ground state.", "The gap in r²SCAN+rVV10 is typically 20 to 30% too narrow, by our tests."], "caution": "Some of these results are doubtful; see the notes after them.", "values": {"host_band_gap_eV": 3.78, "stable_charges": [1, 0, -1], "transition_levels": [{"charges": "+1/0", "above_valence_band_eV": 0.89, "below_conduction_band_eV": 2.9}, {"charges": "0/-1", "above_valence_band_eV": 2.12, "below_conduction_band_eV": 1.66}], "formation_energy_with_fermi_level_at_valence_band_top_eV": {"+1": -0.3, "0": 0.59, "-1": 2.71}, "formation_energy_with_fermi_level_in_mid_gap_eV": 0.59, "growth_for_these_energies": {"chemical_potentials_from_elements_at_0_K_eV": {"Ag": -0.33, "Hg": -0.74}, "in_equilibrium_with": ["N₂ gas at 1000 K and 1 bar", "solid H₂O from the Materials Project", "solid HgO from the Materials Project", "solid AgHg₂O₂(NO₃) from the Materials Project"]}, "unpaired_electrons": {"+1": 0, "0": 1, "-1": 0}, "capture_of_a_carrier": {"charge_before": -1, "captures": "hole", "zero_phonon_line_eV": 2.12, "relaxation_energy_eV": null, "mean_phonon_energy_meV": null, "huang_rhys_factor": null, "classical_barrier_to_nonradiative_capture_eV": null, "emission_peak_if_radiative_eV": null, "emission_width_at_300_K_eV": null}}, "structure": {"cell": {"a": 6.517, "b": 7.163, "c": 7.621, "beta": 114.42}, "sites": [["Hg", "4e", 0.004, 0.1311, 0.2725], ["N", "4e", 0.4135, 0.159, 0.0811], ["H", "4e", 0.2754, 0.6358, 0.9502], ["O", "4e", 0.1095, 0.6305, 0.9024], ["O", "4e", 0.213, 0.1049, 0.0384], ["O", "4e", 0.4266, 0.5722, 0.2977], ["O", "4e", 0.4434, 0.2005, 0.4961]], "relaxed_in": "r²SCAN+rVV10", "starting_structure": "a calculated one from the Materials Project"}, "ground_state": {"method": "r²SCAN+rVV10", "program": "our DFT code", "energy_above_hull_meV_per_atom": 0, "magnetic_order": "none"}, "notes_on_the_results": {"notes": ["Aligned by the mean electrostatic potential, HSE06's valence-band top lies 0.87 eV below r²SCAN+rVV10's, and its conduction-band bottom 0.54 eV above r²SCAN+rVV10's, whose gap is 2.37 eV with the supercell's settings. These values leave out spin–orbit coupling, which narrows the ground state's gap by 0.03 eV. Unless it is said below, a deep level stays put while those edges move, so its depth changes by that edge's shift.", "The formation energies and levels are from single points in our DFT code with r²SCAN+rVV10, at the same k-point, on the structures that VASP relaxed: the perfect cell's and the defect's at charges of +1, 0 and −1. The elements' energies are our DFT code's too, as the chemical potentials are. The structures, the spins, the orbitals that decide which states count and the relaxation that follows a capture are VASP's. So are r²SCAN's own gap and band edges above, and the energy by which the perfect crystal traps a carrier, which therefore compares only roughly with the energies here.", "At a charge of −1, it has 7 O at 2.25 to 2.74 Å and 2 H at 2.64 to 2.71 Å, where Hg had 7 O at 2.10 to 2.86 Å and 2 H at 2.54 to 2.58 Å. At a charge of 0, with one unpaired electron and 51% of the atoms' spin on one Ag, it has 6 O at 2.09 to 2.54 Å and 1 H at 2.52 Å, where Hg had 4 O at 2.10 to 2.66 Å and 1 H at 2.54 Å. At a charge of +1, it has 4 O at 1.99 to 2.20 Å and 1 H at 2.46 Å, where Hg had 2 O at 2.10 Å and 1 H at 2.54 Å, and lies 0.3 Å off the site, and one O atom has moved 0.8 Å towards the defect's site.", "By these energies the crystal can't form from H₂, N₂ and O₂ at 1000 K and 1 bar (−0.71 eV for H, −1.03 eV for N and −1.10 eV for O), so the growth that needs the least of those gases is taken, whether or not it is the best.", "At a charge of −1 the defect can capture a hole from the valence-band top, which frees 2.12 eV. The energy that the atoms then give to phonons is uncertain, since before they move the captured carrier may lie partly in a band, so it isn't given, and nor is what follows from it. Any error in HSE06's gap passes into these energies. Transitions within Ag's own d or f shells weren't calculated. The hole is taken from its band's edge, though by this method it first traps itself in this crystal, by 0.84 eV, which would lower the zero-phonon line by as much.", "With the Fermi level less than 0.30 eV above the valence-band top, or less than 1.07 eV below the conduction-band bottom, its energy is below zero, so it would form until it had pushed the Fermi level back.", "By this method, the last hole at a charge of +1 is bound hardly more deeply, if at all, than one that traps itself in the perfect crystal, which gains 0.84 eV with its self-interaction avoided. So it may belong or pass to the host, and that charge may not be stable. Each charge's spin was chosen at a k-point that splits degenerate levels, and in PBEsol unless another came close there, so a higher one may be the true one. Only the nearest neighbours are listed, so longer bonds may be left out. HSE06 often makes so wide a gap too narrow, by a few tenths of an eV or, in the widest, by over 2 eV, so levels may lie further from one edge or both than is given, and one just inside the true gap may be missed. The edges' error also passes into the formation energies of charged states, and of those with a shallow or localised carrier."]}, "run_times": {"this_property": ["Our DFT code, r²SCAN single point (28 atoms, 36 k-points): 7 s on 4 vCPUs (AMD EPYC 9R45).", "Our DFT code, r²SCAN single point (28 atoms, 120 k-points): 10 s on 16 vCPUs (AMD EPYC).", "Our DFT code, r²SCAN single point with band energies, 2 runs (28 atoms, 36 k-points): 8 s (bands at 16 k-points) and 14 s (bands at 92 k-points) on 16 vCPUs (AMD EPYC).", "Our DFT code, HSE06 single point with band energies (28 atoms, 36 k-points, bands at 1 k-point): 3.2 min on 16 vCPUs (Intel Xeon).", "Our DFT code, r²SCAN single point with band energies (28 atoms, 60 k-points, bands at 4 k-points): 12 s on 16 vCPUs (Intel Xeon).", "Our DFT code, r²SCAN DFPT Γ-point phonons, permittivity and Born charges with their ground state (28 atoms, 48 k-points, further k-points of its own for the field's response): 1.9 min on 16 vCPUs (Intel Xeon).", "pydefect, finite-size charge corrections, 17 runs: 2 to 4 s each on 4 vCPUs, summing to 44 s.", "Our DFT code, r²SCAN+rVV10 single point, 4 runs (84 atoms, 1 k-point): from 20 s to 55 s (spin-polarised) on 4 vCPUs (Intel Xeon), summing to 2.3 min.", "Our DFT code, r²SCAN+rVV10 single point with band energies (28 atoms, 60 k-points, bands at 4 k-points): 44 s on 4 vCPUs (Intel Xeon).", "Its runs, timed or not, include those on the perfect crystal, and any on an element, but not those behind its hull of competing phases."]}}